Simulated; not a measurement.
{"formula": "CaY5In4", "space_group": "P4/mmm", "property": "magnetic ground state among collinear orders", "method": {"name": "r²SCAN", "program": "dft", "known_error": "On metals with no moment on V to Ni or in an f shell in our tests, it told rightly whether a magnet has a net moment or is an antiferromagnet in 4 of 7, gave moments to 7 of 18 that have no magnetic order, and made weak magnets' moments several times too large. Its competing phases and elements may have used any of our builds. Put on one zero, their energies agreed within 0.13 meV per atom in nine of ten, but about one magnetic run in fifty ended in another state."}, "notes": ["The moments are spins alone, and a site's is that within a sphere whose radius is about 0.4 of its atom's shortest bond.", "A label such as Y1 counts that element's sites, in the structure's order."], "caution": "Some of these results are doubtful; see the notes after them.", "structure": {"cell": {"a": 3.712, "c": 20.882}, "sites": [["Ca", "1a", 0, 0, 0], ["Y", "1d", 0.5, 0.5, 0.5], ["Y", "2h", 0.5, 0.5, 0.1327], ["Y", "2h", 0.5, 0.5, 0.3166], ["In", "2g", 0, 0, 0.2228], ["In", "2g", 0, 0, 0.4083]], "relaxed_in": "r²SCAN", "starting_structure": "a calculated one from the Alexandria database"}, "values": {"magnetic_order": "antiferromagnetic", "kind_of_order_is_decided_in_this_method": false, "net_moment_μB_per_formula_unit": 0.0, "site_moments_μB": {"Y1": [0.07, -0.07], "Y2": [0.18, -0.18], "Y3": [0.1, -0.1]}, "list_of_orders": [{"order": "the ground state's order (spins opposed in half of the Y2–Y2 pairs at 3.71 Å, all at 5.54 Å and none at 15.34 Å)", "energy_meV_per_magnetic_atom": -3.0}, {"order": "spins opposed in half of the Y2–Y2 pairs at 3.71 Å, none at 5.54 Å and none at 15.34 Å", "energy_meV_per_magnetic_atom": -2.2}, {"order": "spins opposed in half of the Y2–Y2 pairs at 3.71 Å, none at 5.54 Å and all at 15.34 Å", "energy_meV_per_magnetic_atom": -0.8}, {"order": "spins opposed in half of the Y2–Y2 pairs at 3.71 Å, all at 5.54 Å and all at 15.34 Å", "energy_meV_per_magnetic_atom": -0.8}, {"order": "parallel spins", "energy_meV_per_magnetic_atom": 0}]}, "ground_state": {"method": "r²SCAN", "program": "dft", "energy_above_hull_meV_per_atom": 119}, "notes_on_the_results": {"notes": ["A second start reached a lower form with another magnetic state, so the kind of order isn't decided.", "By their coarse meshes of k-points, the list's energies can be several meV off.", "Started from a learned potential's guess instead, DFT relaxes the crystal into another form, with space group P4/mmm and 28.67 Å³ per atom, which is 4 meV per atom lower. That form is ferrimagnetic, with moments of up to 0.18 μB within atomic spheres.", "The magnetic order is undecided, since the lowest states are too close to rank with confidence. One of them has a net moment of 1.0 μB per formula unit, and the values are for another. Spins are opposed in half of the Y2–Y2 pairs at 3.71 Å and in half of the Y3–Y3 pairs at 3.71 Å. DFT often gives a metal weak moments that the real one lacks, so this one's may not be real.", "This is the lowest state found from 13 collinear starts. The list's distances and energies, per magnetic atom, are from rougher runs with fewer k-points, on the structure relaxed from parallel spins. With the full k-points, and relaxed only where that promised a gain, this state lies 2.6 meV per magnetic atom below parallel spins. Relaxing this order promised next to no gain, so its structure is the one to which the parallel start relaxed. The list leaves out further states, from +0.4 up. The atoms that count as magnetic here are 4/5 of the Y."]}}